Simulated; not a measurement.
{"what": "the O 1s and Si 2p XPS lines at a defect", "defect": "interstitial H", "place": "5.5 Å into the amorphous SiO₂ from interface 1, stretched Si(001) under SiO₂", "stack": "SiO₂ on stretched Si(001)", "series": ["XPS lines: interstitial H beside site 153 in a stack of SiO₂ on Si(001) (model 3), and in stacks of the same bonding, by the stack's biaxial strain"], "model": "The clean cell has 208 atoms and is 11.1 × 11.1 Å in the plane. It repeats 18 Å of Si and 12 Å of amorphous SiO₂, with no vacuum. In the plane the Si is stretched by 1.5% from r²SCAN's lattice constant (a = 5.444 Å), and the oxide with it. The film is one small, fully bonded network of about 2.1 g/cm³, which stands in for the glass. The channel's atoms with one, two and three bonds to O number 2, 5 and 2 at interface 1, and 2, 5 and 0 at interface 2. The cell has the bonds of a model of SiO₂ on Si(001). That is one of 48 networks that were annealed by switching bonds under a model of springs, with six H atoms on chosen sorts of site. The learned potential PET-MAD relaxed the lowest, and r²SCAN chose among eight for a low energy, a clean gap, a small field in the channel and a usual density. The cell was aged until 47 anneals and pushes with PET-MAD proposed nothing that r²SCAN put 0.01 eV lower. r²SCAN then relaxed its atoms and its period. A real interface has many local structures, and this is only one. The disorder of so small a cell leaves a built-in field of about 0.5 V/nm in the film, in HSE06, which shifts its levels with depth.", "method": "XPS binding energies by ΔSCF in VASP 6.6.1, with plane waves to 420 eV and PAW potentials, in the screened hybrid HSE06, the meta-GGA r²SCAN and the GGA PBEsol, each self-consistent. A binding energy is the total energy with one core electron taken from one atom, less the ground state's, with the atoms held. The valence electrons relax about the hole. The hole is spherical and has no spin, and the other core electrons are frozen, so there are no multiplets, spin–orbit splittings, satellites or widths. The structures were relaxed beforehand in our DFT code's HSE06. The runs have the one k-point (¼, ¼, ¼). The electron leaves the cell, and the hole's periodic images are removed by this study's own solution of Komsa and Pasquarello's model, with the layers' calculated optical permittivities. That leaves a lone hole at its nearest interface, with the thick layer on each side going on for ever, and with any layer of under 8.5 Å between them as it is. No layer has free carriers. The defect has the lowest form that a search found near its site, from starts that were built by rule or proposed by learned potentials. It's named as it was built, and its bonds show what it became. Only a few of the added and near atoms have a hole. Most near ones were picked for a bond to an added atom or for the largest change of their potential in our DFT code, so they aren't typical. Each charge has the spin that a search for lower electronic states found in our DFT code, and keeps it with the hole. Of the charges that stayed at the defect, those given are up to three that HSE06 has lowest as the Fermi level crosses the gap of Si, with the one at its top, and the neutral one of a bare O vacancy. None under −4 was tried, and those over +4 only for some impurities and added protons. The defect's own images are removed by that model too, with static permittivities, and its cell is lined up with the clean stack at the far atoms. The PAW files are H, O and Si_GW. VASP's warning from BRMIX comes once, as a charged cell's run starts from neutral atoms' densities, and is harmless there. Where mixing didn't settle, a run went on by direct minimisation, and any error from FEXCP is that first try's.", "known_errors": "Against measurements, this study's HSE06 values (r²SCAN's at metals) were off on average by 0.32 eV (28.4%) in 55 shifts of atoms at interfaces or defects (with the right sign in 50 of the 51 of 0.3 eV or more), 0.33 eV (12.1%) in 16 shifts between layers (with the right sign in 16 of the 16 of 0.3 eV or more) and 0.42 eV (42% of a typical shift of 1 eV) in 38 lines counted from another element's or from a metal's Fermi level. Our marks are 25% with nine right signs in ten for each of the first two groups, and 0.5 eV for the third. By those, the first misses. Without GeO₂'s values, whose miss led us to change Ge's PAW file, the first group was 0.29 eV (26.6%) off, and the first misses. 49 more measured values have no calculated one. A measured peak's assignment to a bonding is itself often inferred, and some were measured on another shell, as Ga's and Ge's 3d. Of the shifts in the first two groups, O's 12 were 0.50 eV (32.1%) off; Si's 36 were 0.20 eV (10.8%) off. As a test of the frozen core, HSE06's shifts between gas molecules were set against all-electron ΔSCF in PySCF: O 1s was, on average over 15 shifts, 0.02 eV (1%) off; Si 2p was, on average over 5 shifts, 0.26 eV (12%) too large. In r²SCAN, a cell of twice the area moved six shifts in three clean stacks by up to 0.04 eV (4% of a shift of 1 eV), and a 4 × 4 mesh of k-points by up to 0.01. A shift between two layers includes this model's interface dipole. Its error can only be judged from the band offsets, which have the functional's own error too. Over this study's defects the size checks average 0.02, 0.03 and 0.07 eV at charges 0, ±1 and ±2 (about 9, 3 and 6% of the initial-state changes), though far-reaching forms have none. At ±3 and ±4, where few have one, the correction for the defect's images averages 0.4 eV (25%). No higher charge has one, so those are the least sure. ", "conventions": "A shift is positive where the binding energy is higher, and counts from a layer's mean line in the clean stack: O 1s from that of the amorphous SiO₂ and Si 2p from that of the Si. A mean line is that of the layer's regular inner atoms, with their mean initial state and the mean screening of up to three of them. A shift's initial-state part is that of the core's Kohn–Sham level in the ground state, and its final-state part is the rest, which comes from how the hole is screened. Each binding energy is calculated as a difference from the same line in a gas, and put on an absolute scale by the measured O 1s at 539.9 eV in H₂O (as given in Huang, J. Chem. Theory Comput., 20, 7990, 2024) and Si 2p at 107.3 eV in SiH₄ (as given in Ozaki, arXiv:1607.05544, 2016). A shift uses no measured value. The valence edge of Si is its bulk's, at the layer's middle in the clean stack, in each functional's own bands, and a crystal's includes spin–orbit coupling. Its distance from this cell's last filled level is our DFT code's, with r²SCAN's for PBEsol. A measurement from the Fermi level is higher by that level's height over the edge. An IAO charge is an atom's charge in our DFT code's intrinsic atomic orbitals, in HSE06, without the hole. Atoms keep their numbers in the clean stack. A depth counts from the plane that divides two layers, which an interface's own atoms can lie on either side of. Both interfaces are stretched Si(001) under SiO₂. Added atoms follow the last. A change is an atom's binding energy with the defect, less its own in the clean stack. Places in Å count from the defect's centre, with z across the layers. A size check is what a cell of twice the area, relaxed again, would add to a line's initial-state part, going by the potential at that atom in our DFT code's HSE06. The values don't include it.", "mean_lines_of_the_clean_stack": [{"line": "Si 2p", "layer": "Si", "inner_atoms": 72, "of_which_a_hole_counts_in_the_mean": 1, "shift_eV": "the zero", "Si 2p binding energy from the valence edge of Si, eV": {"HSE06": 99.3, "r²SCAN": 99.43, "PBEsol": 99.75}, "standard_deviation_of_their_initial_state_shifts_in_PBEsol_eV": 0.08, "slope_of_the_layer's_initial_state_shifts_along_z_in_PBEsol_eV_per_nm": -0.02, "part of the line that is screening by the other layers, in the continuum model, eV": 0.02}, {"line": "Si 2p", "layer": "amorphous SiO₂", "inner_atoms": 16, "of_which_a_hole_counts_in_the_mean": 3, "shift_eV": {"HSE06": 4.2, "r²SCAN": 4.31, "PBEsol": 3.92}, "Si 2p binding energy from the valence edge of Si, eV": {"HSE06": 103.5, "r²SCAN": 103.74, "PBEsol": 103.68}, "standard_deviation_of_their_initial_state_shifts_in_PBEsol_eV": 0.25, "slope_of_the_layer's_initial_state_shifts_along_z_in_PBEsol_eV_per_nm": 0.74, "part of the line that is screening by the other layers, in the continuum model, eV": -0.21}, {"line": "O 1s", "layer": "amorphous SiO₂", "inner_atoms": 26, "of_which_a_hole_counts_in_the_mean": 3, "shift_eV": "the zero", "O 1s binding energy from the valence edge of Si, eV": {"HSE06": 532.43, "r²SCAN": 532.73, "PBEsol": 532.91}, "standard_deviation_of_their_initial_state_shifts_in_PBEsol_eV": 0.16, "slope_of_the_layer's_initial_state_shifts_along_z_in_PBEsol_eV_per_nm": 0.74, "part of the line that is screening by the other layers, in the continuum model, eV": -0.24}], "the_same_atoms_in_the_clean_stack": [{"atom": "O198", "place": "4.2 Å into the amorphous SiO₂ from interface 1", "bonds_angstrom": {"Si117": 1.612, "Si137": 1.614}, "bond_angles_degrees": [147], "iao_charge": -0.93, "O 1s shift, eV": {"HSE06": -0.26, "r²SCAN": -0.25, "PBEsol": -0.26}, "parts_of_PBEsol's_shift_eV": {"initial_state": -0.11, "final_state": -0.15}}, {"atom": "Si140", "place": "4.0 Å into the amorphous SiO₂ from interface 2", "bonds_angstrom": {"O159": 1.629, "O170": 1.63, "O163": 1.632, "O143": 1.635}, "iao_charge": 1.86, "Si 2p shift, eV": {"HSE06": 4.5, "r²SCAN": 4.6, "PBEsol": 4.19}, "parts_of_PBEsol's_shift_eV": {"initial_state": 1.89, "final_state": 2.3}}, {"atom": "O163", "place": "5.0 Å into the amorphous SiO₂ from interface 2", "bonds_angstrom": {"Si140": 1.632, "Si141": 1.638}, "bond_angles_degrees": [153], "iao_charge": -0.92, "O 1s shift, eV": {"HSE06": 0.1, "r²SCAN": 0.11, "PBEsol": 0.1}, "parts_of_PBEsol's_shift_eV": {"initial_state": 0.19, "final_state": -0.09}}], "with_the_defect": [{"charge": "+1", "net_spin_moment_mu_B": 0, "Fermi levels at which our DFT code's HSE06 has it lowest of the charges that stayed at the defect, in eV over the valence edge of Si where that layer comes nearest, in a gap of 0.88 eV": [0.0, 0.8], "place": "4.7 Å into the amorphous SiO₂ from interface 1", "new_bonds_angstrom": {"O198–H209": 1.05}, "atoms_with_a_hole": [{"atom": "O198", "which": "bonded to the added H", "place": "4.2 Å into the amorphous SiO₂ from interface 1", "bonds_angstrom": {"H209": 1.045, "Si117": 1.73, "Si137": 1.732}, "bond_angles_degrees": [106, 114, 139], "iao_charge": -0.79, "O 1s shift, eV": {"HSE06": 2.94, "r²SCAN": 2.9, "PBEsol": 2.72}, "parts_of_PBEsol's_shift_eV": {"initial_state": 2.88, "final_state": -0.16}, "change_eV": {"HSE06": 3.2, "r²SCAN": 3.15, "PBEsol": 2.98}, "parts_of_PBEsol's_change_eV": {"initial_state": 2.99, "final_state": -0.01}, "size_check_eV": 0.0}, {"atom": "Si140", "which": "5.4 Å from the defect's centre", "place": "4.0 Å into the amorphous SiO₂ from interface 2", "bonds_angstrom": {"O170": 1.621, "O163": 1.633, "O159": 1.636, "O143": 1.637}, "iao_charge": 1.86, "Si 2p shift, eV": {"HSE06": 5.03, "r²SCAN": 5.12, "PBEsol": 4.68}, "parts_of_PBEsol's_shift_eV": {"initial_state": 2.38, "final_state": 2.3}, "change_eV": {"HSE06": 0.53, "r²SCAN": 0.52, "PBEsol": 0.48}, "parts_of_PBEsol's_change_eV": {"initial_state": 0.49, "final_state": -0.01}, "size_check_eV": -0.01}, {"atom": "O163", "which": "6.0 Å from the defect's centre", "place": "5.0 Å into the amorphous SiO₂ from interface 2", "bonds_angstrom": {"Si140": 1.633, "Si141": 1.634}, "bond_angles_degrees": [151], "iao_charge": -0.92, "O 1s shift, eV": {"HSE06": 0.56, "r²SCAN": 0.56, "PBEsol": 0.52}, "parts_of_PBEsol's_shift_eV": {"initial_state": 0.6, "final_state": -0.08}, "change_eV": {"HSE06": 0.46, "r²SCAN": 0.46, "PBEsol": 0.42}, "parts_of_PBEsol's_change_eV": {"initial_state": 0.41, "final_state": 0.01}, "size_check_eV": 0.0}], "near_atoms_angstrom": {"H209": [0.0, 0.0, 0.0], "O198": [0.7, 0.58, -0.51], "O168": [-1.13, -0.62, 0.59], "Si117": [-0.22, 1.71, -1.45], "O183": [-1.7, 1.22, -1.06], "Si137": [2.34, 0.04, -0.33], "Si126": [-2.43, 0.03, -0.21], "Si119": [-0.81, -0.91, 2.18], "O193": [2.2, -1.49, 0.13], "O180": [0.55, -1.76, 2.12], "O164": [-0.6, 0.54, 2.81], "Si132": [1.46, -2.61, 1.09], "O153": [2.98, 0.93, 0.84], "O206": [0.27, 3.16, -0.97], "O200": [0.04, 1.52, -3.01], "O201": [2.87, 0.33, -1.81], "O166": [-3.06, -1.18, -1.05], "Si140": [2.2, 3.6, 3.38], "O163": [2.51, 4.87, 2.39]}, "PBEsol's initial-state changes of the near atoms' lines, with no hole, eV": {"O198 1s": 2.99, "O168 1s": 1.86, "Si117 2p": 1.47, "O183 1s": 1.31, "Si137 2p": 1.4, "Si126 2p": 1.25, "Si119 2p": 1.13, "O193 1s": 1.12, "O180 1s": 0.96, "O164 1s": 0.83, "Si132 2p": 0.86, "O153 1s": 1.06, "O206 1s": 1.09, "O200 1s": 0.96, "O201 1s": 0.97, "O166 1s": 0.94}}, {"charge": "−1", "net_spin_moment_mu_B": 0, "Fermi levels at which our DFT code's HSE06 has it lowest of the charges that stayed at the defect, in eV over the valence edge of Si where that layer comes nearest, in a gap of 0.88 eV": [0.8, 0.88], "place": "5.3 Å into the amorphous SiO₂ from interface 2", "new_bonds_angstrom": {"Si140–H209": 1.49}, "atoms_with_a_hole": [{"atom": "O198", "which": "4.3 Å from the defect's centre", "place": "4.2 Å into the amorphous SiO₂ from interface 1", "bonds_angstrom": {"Si117": 1.605, "Si137": 1.616}, "bond_angles_degrees": [149], "iao_charge": -0.93, "O 1s shift, eV": {"HSE06": -0.79, "r²SCAN": -0.78, "PBEsol": -0.76}, "parts_of_PBEsol's_shift_eV": {"initial_state": -0.61, "final_state": -0.15}, "change_eV": {"HSE06": -0.53, "r²SCAN": -0.53, "PBEsol": -0.49}, "parts_of_PBEsol's_change_eV": {"initial_state": -0.5, "final_state": 0.01}, "size_check_eV": 0.01}, {"atom": "Si140", "which": "bonded to the added H", "place": "4.3 Å into the amorphous SiO₂ from interface 2", "bonds_angstrom": {"H209": 1.486, "O159": 1.692, "O170": 1.705, "O143": 1.745, "O163": 1.749}, "iao_charge": 1.55, "Si 2p shift, eV": {"HSE06": 2.11, "r²SCAN": 2.25, "PBEsol": 1.95}, "parts_of_PBEsol's_shift_eV": {"initial_state": -0.19, "final_state": 2.14}, "change_eV": {"HSE06": -2.39, "r²SCAN": -2.35, "PBEsol": -2.24}, "parts_of_PBEsol's_change_eV": {"initial_state": -2.08, "final_state": -0.16}, "size_check_eV": 0.03}, {"atom": "O163", "which": "2.3 Å from the defect's centre", "place": "4.9 Å into the amorphous SiO₂ from interface 2", "bonds_angstrom": {"Si141": 1.564, "Si140": 1.749}, "bond_angles_degrees": [161], "iao_charge": -0.94, "O 1s shift, eV": {"HSE06": -2.67, "r²SCAN": -2.63, "PBEsol": -2.5}, "parts_of_PBEsol's_shift_eV": {"initial_state": -2.25, "final_state": -0.25}, "change_eV": {"HSE06": -2.77, "r²SCAN": -2.74, "PBEsol": -2.6}, "parts_of_PBEsol's_change_eV": {"initial_state": -2.44, "final_state": -0.16}, "size_check_eV": 0.0}], "near_atoms_angstrom": {"H209": [0.0, 0.0, 0.0], "Si140": [0.97, -0.4, 1.05], "O143": [-0.21, -1.56, 1.59], "O163": [2.05, 0.85, 0.46], "O159": [2.1, -1.64, 0.77], "O170": [1.05, 0.29, 2.61], "H113": [-2.87, 0.34, 1.27], "O206": [-0.8, -0.86, -3.07], "Si141": [2.55, 2.2, -0.14], "Si130": [-1.27, -2.6, 2.05], "O169": [1.37, 0.82, -3.31], "O182": [1.5, 3.47, -0.16], "Si135": [-0.05, 0.34, -3.87], "O158": [-0.51, 3.38, -1.84], "Si120": [0.35, 1.05, 3.79], "O202": [-0.61, 2.25, 3.26], "Si118": [2.85, -2.83, 0.04], "O198": [-0.18, -3.37, -2.61]}, "PBEsol's initial-state changes of the near atoms' lines, with no hole, eV": {"Si140 2p": -2.08, "O143 1s": -2.43, "O163 1s": -2.44, "O159 1s": -1.71, "O170 1s": -1.67, "O206 1s": -0.48, "Si141 2p": -1.54, "Si130 2p": -1.51, "O169 1s": -0.54, "O182 1s": -0.89, "Si135 2p": -0.46, "O158 1s": -0.52, "Si120 2p": -1.0, "O202 1s": -0.82, "Si118 2p": -1.02}}], "agreement_of_the_functionals_on_the_changes": {"margin": 0.1, "all methods": {"on_each_atom's_sign": {"agree": 6, "disagree": 0}, "on_each_pair's_order": {"agree": 14, "disagree": 0, "too_close_to_tell": 1}}, "r²SCAN against HSE06": {"on_each_atom's_sign": {"agree": 6, "disagree": 0}, "on_each_pair's_order": {"agree": 14, "disagree": 0, "too_close_to_tell": 1}, "mean_difference": 0.00167, "mean_absolute_difference_as_percent_of_the_mean_size": 1.3, "mean_absolute_difference_in_changes_between_atoms_as_percent_of_their_mean_size": 1.4}, "PBEsol against HSE06": {"on_each_atom's_sign": {"agree": 6, "disagree": 0}, "on_each_pair's_order": {"agree": 14, "disagree": 0, "too_close_to_tell": 1}, "mean_difference": 0.00833, "mean_absolute_difference_as_percent_of_the_mean_size": 6.8, "mean_absolute_difference_in_changes_between_atoms_as_percent_of_their_mean_size": 6.6}}, "median minutes for one hole on 32 CPUs, with each functional starting from the last one's orbitals": {"PBEsol": 2.3, "r²SCAN": 3.2, "HSE06": 10.2}, "run_times": ["single points of the ground state in VASP, in PBEsol, then r²SCAN, then HSE06, 3 runs (208 to 209 atoms): 1,031 to 1,294 s each on 32 vCPUs (AMD EPYC, Intel Xeon).", "single points with a core hole in VASP, in PBEsol, then r²SCAN, then HSE06, 16 runs (208 to 209 atoms): 694 to 1,947 s each on 32 vCPUs (AMD EPYC, Intel Xeon)."]}